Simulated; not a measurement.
{"formula": "BaAg4Br6", "space_group": "I-42m", "property": "effective masses", "method": {"name": "r²SCAN+rVV10 without spin–orbit coupling or phonons, as the bare bands' conductivity masses, averaged over each edge's carriers at 300 K", "program": "The DFT code and BoltzTraP2 26.3.1", "known_error": "In our tests against HSE06 with spin–orbit coupling, r²SCAN's mean masses were 8% off for the electrons of 12 semiconductors and 13% off for the holes of nine, which were mostly too light."}, "notes": ["A carrier's mass is the harmonic mean over directions.", "The distance to the next band is the least at one k-point, among the states within 0.1 eV of the edge.", "Spin–orbit coupling splits a degenerate valence top, and can make the holes' density-of-states mass lighter.", "The remaining notes are on the crystal's structure and ground state.", "r²SCAN+rVV10 puts Cu's and Ag's filled d levels too high, so such a compound's gap is typically 1 to 2 eV too narrow, and can close."], "structure": {"cell": {"a": 5.557, "c": 21.428}, "sites": [["Ag", "8i", 0.181, 0.181, 0.3304], ["Ba", "2a", 0, 0, 0], ["Br", "4e", 0, 0, 0.2271], ["Br", "8h", 0, 0.5, 0.0868]], "relaxed_in": "r²SCAN+rVV10", "starting_structure": "a calculated one from the Alexandria database"}, "values": {"electron_mass_mₑ": 0.36, "electron_masses_by_direction_mₑ": {"in the ab plane": 0.39, "along c": 0.31}, "electron_density_of_states_mass_mₑ": 0.35, "effective_density_of_conduction_states_at_300_K_per_cm3": 5.3e+18, "conduction_bottom_at": "Γ", "distance_to_the_next_conduction_band_eV": 1.24, "hole_mass_mₑ": 1.8, "hole_masses_by_direction_mₑ": {"in the ab plane": 1.3, "along c": 7.3}, "hole_density_of_states_mass_mₑ": 5.0, "effective_density_of_valence_states_at_300_K_per_cm3": 2.8e+20, "valence_top_at": "Γ", "distance_to_the_next_valence_band_eV": 0.0}, "ground_state": {"method": "r²SCAN+rVV10", "program": "dft", "energy_above_hull_meV_per_atom": 60, "magnetic_order": "none"}, "notes_on_the_results": {"notes": ["Two bands meet at the valence top, to within 5 meV."]}, "run_times": {"this_property": ["r²SCAN+rVV10 single point with band energies, 3 runs (11 atoms, 32 k-points): from 6 s (bands at 1 k-point) to 13 s (bands at 30 k-points) on 4 vCPUs (AMD EPYC), summing to 30 s.", "r²SCAN+rVV10 single point with band energies, 4 runs (11 atoms, 32 k-points): from 27 s (bands at 178 k-points) to 71 s (bands at 320 k-points) on 16 vCPUs, summing to 2.8 min.", "BoltzTraP2, band interpolation and Boltzmann transport (11 atoms, 5 bands, 447 irreducible k-points): 17 s on 4 vCPUs (AMD EPYC).", "Together these used 48 vCPU-minutes."]}}